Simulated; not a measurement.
{"material": "amorphous Hf₀.₇Zr₀.₃O₁.₄₅N₀.₃₆ on GaN", "family": "amorphous insulators on GaN and silicon carbide", "design": {"channel": "GaN", "host": "Hf", "guest": "Zr", "share": 0.3, "nitrogen": 0.2}, "what": "one periodic stack of amorphous Hf₀.₇Zr₀.₃O₁.₄₅N₀.₃₆ and GaN(0001), with two interfaces", "formula": "Ga120Hf28Zr12H18N136O65", "method": "Quenched from the melt with the learned potential PET-MAD, and partly relaxed in r²SCAN with the channel's inner planes held. The barriers use this stack's line-up, HSE06 edges for the channel, and dielectric-dependent PBE0 edges for the vibrating glass. The channel is two mirrored halves, whose backs are capped with hydrogen and face each other across a gap.", "check_against_measurements": {"summary": "Barriers for holes were compared with 18 photoemission values from three groups, mostly of simple oxides on GaN. A change of insulator within one group's values was 0.63 eV off, against 1.03 eV for predicting no change, but among the metal oxides alone it was hardly better than predicting no change. Barriers for electrons failed the same check (1.6 eV off, no better than no change), and oxynitrides, the interface's own dipole and the other properties are unchecked.", "properties": {"barrier for holes": {"bar": "missed, with an error in a change of 0.63 eV, where 0.5 was allowed and predicting no change gives 1.03", "least_change_taken_as_resolved": "0.65 eV"}}, "failed": {"barrier for electrons": "an error in a change of 1.63 eV, against a bar of 0.50 and 1.60 for predicting no change"}}, "known_limit": "Against 12 measured cases on GaN and SiC, ten of this method's conduction edges were within about 0.8 eV, as often high as low. MgO's was about 3 eV too low, and that of an oxide of Al and Ti 1.5 eV too high. So a change in the barrier for electrons between insulators was no better than predicting none.", "caveats": ["By our own rule, a cell is partly crystallised if its cations' strongest Bragg peak is over half a perfect crystal's. Glassy ones have 0.15 to 0.4 of it, and some lie between.", "The hybrid's gaps of these glasses can miss those of real films by about 2 eV either way. Silica's is 9.9 eV against a measured 8.9 (Afanas'ev and Stesmans, 2000), and MgO's barriers on GaN are 2.3 eV for holes and 0.1 for electrons, against a measured 1.2 and 2.8 (Supardan and colleagues, 2019)."], "against_photoemission": "This very pair wasn't compared. In the check's HfO₂ on GaN, the barrier for holes is 0.31 eV above the median of 2 series of measurements (whose values span 1.3 eV). Nitrogen moves the valence edge, and this design may miss by another amount.", "quench_ps": 13.8, "partly_crystallised": false, "strongest_bragg_peak_of_the_cations": 0.268, "barriers_ev": {"electrons": 0.876, "holes": 0.434}, "r2scan_gap_at_one_k_point_ev": 2.232, "largest_force_left_ev_angstrom": 0.105, "structure_from_learned_potential": {"lattice_angstrom": [[9.567, 5.524, 0.0], [-9.567, 5.524, 0.0], [0.0, 0.0, 44.824]], "sites_fractional": [["Ga", 0.9957, 0.5036, 0.6259], ["Ga", 0.1663, 0.8375, 0.6268], ["Ga", 0.9986, 0.0003, 0.6234], ["Ga", 0.1621, 0.3348, 0.6252], ["Ga", 0.3326, 0.6704, 0.6285], ["Ga", 0.3312, 0.1744, 0.6268], ["Ga", 0.4946, 0.5036, 0.627], ["Ga", 0.6686, 0.8416, 0.6284], ["Ga", 0.4996, 0.0042, 0.6276], ["Ga", 0.6648, 0.3352, 0.6233], ["Ga", 0.8286, 0.6686, 0.6228], ["Ga", 0.8303, 0.1708, 0.6232], ["N", 0.1647, 0.6694, 0.6132], ["N", 0.3327, 0.0058, 0.6127], ["N", 0.1646, 0.1688, 0.611], ["N", 0.3295, 0.5033, 0.6119], ["N", 0.5007, 0.838, 0.6127], ["N", 0.4975, 0.3388, 0.6119], ["N", 0.6611, 0.6709, 0.6122], ["N", 0.8324, 0.0031, 0.6114], ["N", 0.6622, 0.1679, 0.6105], ["N", 0.8315, 0.5027, 0.6107], ["N", 0.9994, 0.8322, 0.6106], ["N", 0.9976, 0.339, 0.6109], ["Ga", 0.1671, 0.6673, 0.5688], ["Ga", 0.334, 0.0011, 0.5688], ["Ga", 0.167, 0.167, 0.5677], ["Ga", 0.3328, 0.5009, 0.5684], ["Ga", 0.5002, 0.834, 0.569], ["Ga", 0.499, 0.3342, 0.5681], ["Ga", 0.6645, 0.6672, 0.5682], ["Ga", 0.8324, 0.9994, 0.5677], ["Ga", 0.6654, 0.166, 0.5674], ["Ga", 0.8337, 0.5002, 0.5673], ["Ga", 0.0009, 0.833, 0.5674], ["Ga", 0.0002, 0.3345, 0.5676], ["N", 0.0, 0.5, 0.5537], ["N", 0.1667, 0.8333, 0.5537], ["N", 0.0, 0.0, 0.5537], ["N", 0.1667, 0.3333, 0.5537], ["N", 0.3333, 0.6667, 0.5537], ["N", 0.3333, 0.1667, 0.5537], ["N", 0.5, 0.5, 0.5537], ["N", 0.6667, 0.8333, 0.5537], ["N", 0.5, 0.0, 0.5537], ["N", 0.6667, 0.3333, 0.5537], ["N", 0.8333, 0.6667, 0.5537], ["N", 0.8333, 0.1667, 0.5537], ["Ga", 0.0, 0.5, 0.5101], ["Ga", 0.1667, 0.8333, 0.5101], ["Ga", 0.0, 0.0, 0.5101], ["Ga", 0.1667, 0.3333, 0.5101], ["Ga", 0.3333, 0.6667, 0.5101], ["Ga", 0.3333, 0.1667, 0.5101], ["Ga", 0.5, 0.5, 0.5101], ["Ga", 0.6667, 0.8333, 0.5101], ["Ga", 0.5, 0.0, 0.5101], ["Ga", 0.6667, 0.3333, 0.5101], ["Ga", 0.8333, 0.6667, 0.5101], ["Ga", 0.8333, 0.1667, 0.5101], ["N", 0.1667, 0.6667, 0.4958], ["N", 0.3333, 1.0, 0.4958], ["N", 0.1667, 0.1667, 0.4958], ["N", 0.3333, 0.5, 0.4958], ["N", 0.5, 0.8333, 0.4958], ["N", 0.5, 0.3333, 0.4958], ["N", 0.6667, 0.6667, 0.4958], ["N", 0.8333, 1.0, 0.4958], ["N", 0.6667, 0.1667, 0.4958], ["N", 0.8333, 0.5, 0.4958], ["N", 0.0, 0.8333, 0.4958], ["N", 1.0, 0.3333, 0.4958], ["Ga", 0.1667, 0.6667, 0.4521], ["Ga", 0.3333, 1.0, 0.4521], ["Ga", 0.1667, 0.1667, 0.4521], ["Ga", 0.3333, 0.5, 0.4521], ["Ga", 0.5, 0.8333, 0.4521], ["Ga", 0.5, 0.3333, 0.4521], ["Ga", 0.6667, 0.6667, 0.4521], ["Ga", 0.8333, 1.0, 0.4521], ["Ga", 0.6667, 0.1667, 0.4521], ["Ga", 0.8333, 0.5, 0.4521], ["Ga", 0.0, 0.8333, 0.4521], ["Ga", 1.0, 0.3333, 0.4521], ["N", 0.0, 0.5, 0.4378], ["N", 0.1667, 0.8333, 0.4378], ["N", 0.0, 0.0, 0.4378], ["N", 0.1667, 0.3333, 0.4378], ["N", 0.3333, 0.6667, 0.4378], ["N", 0.3333, 0.1667, 0.4378], ["N", 0.5, 0.5, 0.4378], ["N", 0.6667, 0.8333, 0.4378], ["N", 0.5, 0.0, 0.4378], ["N", 0.6667, 0.3333, 0.4378], ["N", 0.8333, 0.6667, 0.4378], ["N", 0.8333, 0.1667, 0.4378], ["Ga", 0.0, 0.5, 0.3942], ["Ga", 0.1667, 0.8333, 0.3942], ["Ga", 0.0, 0.0, 0.3942], ["Ga", 0.1667, 0.3333, 0.3942], ["Ga", 0.3333, 0.6667, 0.3942], ["Ga", 0.3333, 0.1667, 0.3942], ["Ga", 0.5, 0.5, 0.3942], ["Ga", 0.6667, 0.8333, 0.3942], ["Ga", 0.5, 0.0, 0.3942], ["Ga", 0.6667, 0.3333, 0.3942], ["Ga", 0.8333, 0.6667, 0.3942], ["Ga", 0.8333, 0.1667, 0.3942], ["N", 0.1667, 0.6667, 0.3799], ["N", 0.3333, 1.0, 0.3799], ["N", 0.1667, 0.1667, 0.3799], ["N", 0.3333, 0.5, 0.3799], ["N", 0.5, 0.8333, 0.3799], ["N", 0.5, 0.3333, 0.3799], ["N", 0.6667, 0.6667, 0.3799], ["N", 0.8333, 1.0, 0.3799], ["N", 0.6667, 0.1667, 0.3799], ["N", 0.8333, 0.5, 0.3799], ["N", 0.0, 0.8333, 0.3799], ["N", 1.0, 0.3333, 0.3799], ["H", 0.3333, 1.0, 0.3571], ["H", 0.1667, 0.1667, 0.3571], ["H", 0.3333, 0.5, 0.3571], ["H", 0.5, 0.8333, 0.3571], ["H", 0.6667, 0.6667, 0.3571], ["H", 0.6667, 0.1667, 0.3571], ["H", 0.8333, 0.5, 0.3571], ["H", 0.0, 0.8333, 0.3571], ["H", 1.0, 0.3333, 0.3571], ["Ga", 0.0007, 0.4995, 0.0031], ["Ga", 0.1736, 0.8359, 0.9997], ["Ga", 0.0051, 0.0056, 0.0015], ["Ga", 0.1702, 0.3365, 0.9997], ["Ga", 0.3403, 0.6681, 0.0002], ["Ga", 0.3391, 0.1656, 0.9978], ["Ga", 0.5015, 0.4987, 0.9995], ["Ga", 0.6697, 0.8348, 0.003], ["Ga", 0.502, 0.0026, 0.0024], ["Ga", 0.6727, 0.3421, 0.9992], ["Ga", 0.8369, 0.6712, 0.0019], ["Ga", 0.8334, 0.167, 0.0004], ["N", 0.1719, 0.6673, 0.0142], ["N", 0.3363, 0.0019, 0.0155], ["N", 0.1744, 0.1707, 0.0135], ["N", 0.3376, 0.501, 0.0145], ["N", 0.5025, 0.8346, 0.0152], ["N", 0.5028, 0.3345, 0.0138], ["N", 0.6669, 0.6657, 0.0146], ["N", 0.8358, 0.0028, 0.0153], ["N", 0.6703, 0.1731, 0.0137], ["N", 0.8366, 0.5051, 0.0155], ["N", 0.0061, 0.8377, 0.0142], ["N", 0.9993, 0.3312, 0.0151], ["Ga", 0.1681, 0.6674, 0.0579], ["Ga", 0.3333, 0.0007, 0.0582], ["Ga", 0.1688, 0.1677, 0.0574], ["Ga", 0.3339, 0.4998, 0.0578], ["Ga", 0.4997, 0.833, 0.0585], ["Ga", 0.5, 0.333, 0.0573], ["Ga", 0.666, 0.6654, 0.0583], ["Ga", 0.8339, 0.0008, 0.0586], ["Ga", 0.6676, 0.1683, 0.0578], ["Ga", 0.8332, 0.5002, 0.0586], ["Ga", 0.0015, 0.8342, 0.058], ["Ga", 0.9999, 0.3324, 0.0583], ["N", 0.0, 0.5, 0.0722], ["N", 0.1667, 0.8333, 0.0722], ["N", 0.0, 0.0, 0.0722], ["N", 0.1667, 0.3333, 0.0722], ["N", 0.3333, 0.6667, 0.0722], ["N", 0.3333, 0.1667, 0.0722], ["N", 0.5, 0.5, 0.0722], ["N", 0.6667, 0.8333, 0.0722], ["N", 0.5, 0.0, 0.0722], ["N", 0.6667, 0.3333, 0.0722], ["N", 0.8333, 0.6667, 0.0722], ["N", 0.8333, 0.1667, 0.0722], ["Ga", 0.0, 0.5, 0.1159], ["Ga", 0.1667, 0.8333, 0.1159], ["Ga", 0.0, 0.0, 0.1159], ["Ga", 0.1667, 0.3333, 0.1159], ["Ga", 0.3333, 0.6667, 0.1159], ["Ga", 0.3333, 0.1667, 0.1159], ["Ga", 0.5, 0.5, 0.1159], ["Ga", 0.6667, 0.8333, 0.1159], ["Ga", 0.5, 0.0, 0.1159], ["Ga", 0.6667, 0.3333, 0.1159], ["Ga", 0.8333, 0.6667, 0.1159], ["Ga", 0.8333, 0.1667, 0.1159], ["N", 0.1667, 0.6667, 0.1302], ["N", 0.3333, 1.0, 0.1302], ["N", 0.1667, 0.1667, 0.1302], ["N", 0.3333, 0.5, 0.1302], ["N", 0.5, 0.8333, 0.1302], ["N", 0.5, 0.3333, 0.1302], ["N", 0.6667, 0.6667, 0.1302], ["N", 0.8333, 1.0, 0.1302], ["N", 0.6667, 0.1667, 0.1302], ["N", 0.8333, 0.5, 0.1302], ["N", 0.0, 0.8333, 0.1302], ["N", 1.0, 0.3333, 0.1302], ["Ga", 0.1667, 0.6667, 0.1738], ["Ga", 0.3333, 1.0, 0.1738], ["Ga", 0.1667, 0.1667, 0.1738], ["Ga", 0.3333, 0.5, 0.1738], ["Ga", 0.5, 0.8333, 0.1738], ["Ga", 0.5, 0.3333, 0.1738], ["Ga", 0.6667, 0.6667, 0.1738], ["Ga", 0.8333, 1.0, 0.1738], ["Ga", 0.6667, 0.1667, 0.1738], ["Ga", 0.8333, 0.5, 0.1738], ["Ga", 0.0, 0.8333, 0.1738], ["Ga", 1.0, 0.3333, 0.1738], ["N", 0.0, 0.5, 0.1881], ["N", 0.1667, 0.8333, 0.1881], ["N", 0.0, 0.0, 0.1881], ["N", 0.1667, 0.3333, 0.1881], ["N", 0.3333, 0.6667, 0.1881], ["N", 0.3333, 0.1667, 0.1881], ["N", 0.5, 0.5, 0.1881], ["N", 0.6667, 0.8333, 0.1881], ["N", 0.5, 0.0, 0.1881], ["N", 0.6667, 0.3333, 0.1881], ["N", 0.8333, 0.6667, 0.1881], ["N", 0.8333, 0.1667, 0.1881], ["Ga", 0.0, 0.5, 0.2318], ["Ga", 0.1667, 0.8333, 0.2318], ["Ga", 0.0, 0.0, 0.2318], ["Ga", 0.1667, 0.3333, 0.2318], ["Ga", 0.3333, 0.6667, 0.2318], ["Ga", 0.3333, 0.1667, 0.2318], ["Ga", 0.5, 0.5, 0.2318], ["Ga", 0.6667, 0.8333, 0.2318], ["Ga", 0.5, 0.0, 0.2318], ["Ga", 0.6667, 0.3333, 0.2318], ["Ga", 0.8333, 0.6667, 0.2318], ["Ga", 0.8333, 0.1667, 0.2318], ["N", 0.1667, 0.6667, 0.246], ["N", 0.3333, 1.0, 0.246], ["N", 0.1667, 0.1667, 0.246], ["N", 0.3333, 0.5, 0.246], ["N", 0.5, 0.8333, 0.246], ["N", 0.5, 0.3333, 0.246], ["N", 0.6667, 0.6667, 0.246], ["N", 0.8333, 1.0, 0.246], ["N", 0.6667, 0.1667, 0.246], ["N", 0.8333, 0.5, 0.246], ["N", 0.0, 0.8333, 0.246], ["N", 1.0, 0.3333, 0.246], ["H", 0.3333, 1.0, 0.2688], ["H", 0.1667, 0.1667, 0.2688], ["H", 0.3333, 0.5, 0.2688], ["H", 0.5, 0.8333, 0.2688], ["H", 0.6667, 0.6667, 0.2688], ["H", 0.6667, 0.1667, 0.2688], ["H", 0.8333, 0.5, 0.2688], ["H", 0.0, 0.8333, 0.2688], ["H", 1.0, 0.3333, 0.2688], ["O", 0.4641, 0.8758, 0.9093], ["O", 0.1295, 0.4221, 0.8239], ["O", 0.6994, 0.497, 0.7751], ["Zr", 0.7555, 0.8975, 0.7976], ["Hf", 0.7386, 0.7109, 0.8702], ["Zr", 0.4596, 0.6055, 0.818], ["O", 0.3487, 0.43, 0.7883], ["O", 0.3987, 0.5283, 0.7291], ["Hf", 0.2939, 0.0669, 0.7584], ["N", 0.3503, 0.6958, 0.6703], ["N", 0.6159, 0.5685, 0.8364], ["O", 0.074, 0.6393, 0.9142], ["Hf", 0.055, 0.8791, 0.8086], ["Hf", 0.198, 0.2605, 0.8168], ["N", 0.6751, 0.8031, 0.9076], ["O", 0.9886, 0.6677, 0.7935], ["O", 0.6654, 0.3448, 0.6649], ["Hf", 0.6848, 0.3246, 0.7507], ["O", 0.0503, 0.4924, 0.7744], ["N", 0.3775, 0.1585, 0.9567], ["O", 0.8494, 0.2295, 0.8505], ["O", 0.7423, 0.0765, 0.8949], ["O", 0.8477, 0.9916, 0.7614], ["N", 0.1079, 0.2277, 0.8612], ["Hf", 0.698, 0.238, 0.8766], ["O", 0.8462, 0.7792, 0.8029], ["O", 0.993, 0.503, 0.9618], ["Hf", 0.9986, 0.1966, 0.9355], ["Hf", 0.85, 0.8194, 0.6925], ["Hf", 0.1194, 0.6117, 0.8165], ["O", 0.9292, 0.6943, 0.7151], ["O", 0.962, 0.4873, 0.6692], ["N", 0.2359, 0.7081, 0.7365], ["Zr", 0.877, 0.5522, 0.9327], ["N", 0.1464, 0.3507, 0.959], ["O", 0.9866, 0.0174, 0.9604], ["Hf", 0.174, 0.4395, 0.8702], ["Hf", 0.175, 0.0193, 0.6911], ["Hf", 0.9883, 0.3318, 0.6885], ["N", 0.7182, 0.8717, 0.8481], ["O", 0.3694, 0.2724, 0.8975], ["O", 0.0401, 0.3594, 0.9068], ["Hf", 0.6455, 0.9717, 0.934], ["Zr", 0.0161, 0.1349, 0.7415], ["Hf", 0.8045, 0.5058, 0.6918], ["N", 0.5181, 0.8598, 0.7208], ["O", 0.5427, 0.1617, 0.9092], ["O", 0.1296, 0.3646, 0.7232], ["O", 0.8449, 0.6921, 0.9602], ["O", 0.684, 0.7009, 0.721], ["N", 0.3281, 0.1965, 0.6704], ["O", 0.2098, 0.8501, 0.9598], ["O", 0.7737, 0.413, 0.9006], ["Zr", 0.3009, 0.356, 0.6941], ["Zr", 0.5051, 0.1927, 0.6914], ["O", 0.5148, 0.9919, 0.9614], ["O", 0.1647, 0.0881, 0.7914], ["Hf", 0.8568, 0.8517, 0.9343], ["O", 0.2322, 0.192, 0.729], ["O", 0.5486, 0.0468, 0.8495], ["O", 0.4139, 0.7103, 0.8488], ["O", 0.8816, 0.1569, 0.7157], ["Zr", 0.516, 0.3149, 0.9321], ["Zr", 0.786, 0.5467, 0.8169], ["O", 0.9998, 0.9642, 0.6637], ["Hf", 0.5522, 0.8816, 0.8682], ["Zr", 0.4977, 0.6271, 0.9275], ["Zr", 0.6785, 0.0312, 0.6952], ["Hf", 0.5796, 0.5481, 0.7481], ["O", 0.5897, 0.9445, 0.7944], ["O", 0.9148, 0.097, 0.8158], ["O", 0.6399, 0.1695, 0.7216], ["O", 0.4921, 0.2108, 0.7758], ["O", 0.3745, 0.9531, 0.7818], ["O", 0.8112, 0.6575, 0.6646], ["Hf", 0.1641, 0.5266, 0.9374], ["Zr", 0.0768, 0.7556, 0.8762], ["O", 0.3236, 0.1961, 0.8407], ["O", 0.6759, 0.8339, 0.961], ["O", 0.9797, 0.0415, 0.9052], ["O", 0.0031, 0.9666, 0.7187], ["O", 0.7365, 0.2307, 0.7871], ["Hf", 0.0396, 0.6648, 0.7482], ["O", 0.6266, 0.3212, 0.8438], ["N", 0.6937, 0.8584, 0.6725], ["O", 0.0794, 0.2748, 0.778], ["O", 0.5768, 0.7016, 0.7795], ["O", 0.3122, 0.6538, 0.7919], ["O", 0.121, 0.873, 0.7624], ["O", 0.8766, 0.4452, 0.7288], ["O", 0.1224, 0.5931, 0.8618], ["Hf", 0.4861, 0.3788, 0.8607], ["O", 0.8253, 0.1837, 0.6642], ["O", 0.3139, 0.5454, 0.9045], ["N", 0.1442, 0.3271, 0.667], ["O", 0.5047, 0.4928, 0.9568], ["O", 0.8183, 0.1422, 0.957], ["Hf", 0.9243, 0.2918, 0.807], ["O", 0.8979, 0.7371, 0.905], ["Zr", 0.5101, 0.6953, 0.6924], ["Hf", 0.1841, 0.0976, 0.8759], ["Hf", 0.3324, 0.8388, 0.6961], ["O", 0.3536, 0.6522, 0.9583], ["O", 0.582, 0.5315, 0.8966], ["Hf", 0.426, 0.8185, 0.7624], ["O", 0.3444, 0.4381, 0.8474], ["O", 0.6978, 0.3912, 0.9587], ["O", 0.8842, 0.6568, 0.854], ["O", 0.1838, 0.8585, 0.6692], ["O", 0.9065, 0.4552, 0.8233], ["O", 0.1695, 0.8088, 0.8327], ["O", 0.4687, 0.5075, 0.6694], ["Hf", 0.5459, 0.0961, 0.8055], ["Hf", 0.3549, 0.983, 0.9333], ["N", 0.5126, 0.0241, 0.6704], ["Hf", 0.8956, 0.0697, 0.8618], ["Hf", 0.2177, 0.4776, 0.7606], ["N", 0.3341, 0.0203, 0.7169], ["N", 0.0314, 0.9443, 0.8517], ["O", 0.22, 0.9457, 0.8972], ["N", 0.596, 0.3994, 0.72]]}, "structure_after_r2scan": {"lattice_angstrom": [[9.567, 5.524, 0.0], [-9.567, 5.524, 0.0], [0.0, 0.0, 44.824]], "sites_fractional": [["Ga", 0.9952, 0.4996, 0.6259], ["Ga", 0.1661, 0.8339, 0.6265], ["Ga", 0.9981, 0.997, 0.6237], ["Ga", 0.1613, 0.3317, 0.6253], ["Ga", 0.333, 0.6674, 0.6282], ["Ga", 0.3304, 0.1706, 0.6268], ["Ga", 0.4939, 0.4998, 0.6267], ["Ga", 0.6683, 0.8378, 0.6285], ["Ga", 0.4997, 0.0009, 0.6276], ["Ga", 0.6641, 0.3322, 0.6232], ["Ga", 0.8289, 0.6655, 0.6229], ["Ga", 0.83, 0.1679, 0.6234], ["N", 0.1643, 0.666, 0.613], ["N", 0.3325, 0.0027, 0.6125], ["N", 0.1638, 0.1656, 0.611], ["N", 0.3292, 0.5, 0.6117], ["N", 0.5011, 0.8352, 0.6125], ["N", 0.497, 0.3357, 0.6117], ["N", 0.6611, 0.6676, 0.6122], ["N", 0.8324, 0.0004, 0.6115], ["N", 0.6625, 0.1655, 0.6104], ["N", 0.8312, 0.4998, 0.6106], ["N", 0.9991, 0.8293, 0.6105], ["N", 0.9969, 0.3358, 0.6108], ["Ga", 0.1669, 0.6667, 0.5688], ["Ga", 0.3338, 0.0007, 0.5688], ["Ga", 0.1669, 0.1669, 0.5679], ["Ga", 0.3329, 0.5007, 0.5685], ["Ga", 0.5005, 0.8339, 0.569], ["Ga", 0.4989, 0.3338, 0.5681], ["Ga", 0.6648, 0.6671, 0.5684], ["Ga", 0.8325, 0.9992, 0.568], ["Ga", 0.6653, 0.1656, 0.5675], ["Ga", 0.8337, 0.5, 0.5674], ["Ga", 0.0008, 0.8328, 0.5674], ["Ga", 0.0001, 0.3341, 0.5677], ["N", 0.0, 0.5, 0.5537], ["N", 0.1667, 0.8333, 0.5537], ["N", 0.0, 0.0, 0.5537], ["N", 0.1667, 0.3333, 0.5537], ["N", 0.3333, 0.6667, 0.5537], ["N", 0.3333, 0.1667, 0.5537], ["N", 0.5, 0.5, 0.5537], ["N", 0.6667, 0.8333, 0.5537], ["N", 0.5, 0.0, 0.5537], ["N", 0.6667, 0.3333, 0.5537], ["N", 0.8333, 0.6667, 0.5537], ["N", 0.8333, 0.1667, 0.5537], ["Ga", 0.0, 0.5, 0.5101], ["Ga", 0.1667, 0.8333, 0.5101], ["Ga", 0.0, 0.0, 0.5101], ["Ga", 0.1667, 0.3333, 0.5101], ["Ga", 0.3333, 0.6667, 0.5101], ["Ga", 0.3333, 0.1667, 0.5101], ["Ga", 0.5, 0.5, 0.5101], ["Ga", 0.6667, 0.8333, 0.5101], ["Ga", 0.5, 0.0, 0.5101], ["Ga", 0.6667, 0.3333, 0.5101], ["Ga", 0.8333, 0.6667, 0.5101], ["Ga", 0.8333, 0.1667, 0.5101], ["N", 0.1667, 0.6667, 0.4958], ["N", 0.3333, 1.0, 0.4958], ["N", 0.1667, 0.1667, 0.4958], ["N", 0.3333, 0.5, 0.4958], ["N", 0.5, 0.8333, 0.4958], ["N", 0.5, 0.3333, 0.4958], ["N", 0.6667, 0.6667, 0.4958], ["N", 0.8333, 1.0, 0.4958], ["N", 0.6667, 0.1667, 0.4958], ["N", 0.8333, 0.5, 0.4958], ["N", 0.0, 0.8333, 0.4958], ["N", 1.0, 0.3333, 0.4958], ["Ga", 0.1667, 0.6667, 0.4521], ["Ga", 0.3333, 1.0, 0.4521], ["Ga", 0.1667, 0.1667, 0.4521], ["Ga", 0.3333, 0.5, 0.4521], ["Ga", 0.5, 0.8333, 0.4521], ["Ga", 0.5, 0.3333, 0.4521], ["Ga", 0.6667, 0.6667, 0.4521], ["Ga", 0.8333, 1.0, 0.4521], ["Ga", 0.6667, 0.1667, 0.4521], ["Ga", 0.8333, 0.5, 0.4521], ["Ga", 0.0, 0.8333, 0.4521], ["Ga", 1.0, 0.3333, 0.4521], ["N", 0.0, 0.5, 0.4378], ["N", 0.1667, 0.8333, 0.4378], ["N", 0.0, 0.0, 0.4378], ["N", 0.1667, 0.3333, 0.4378], ["N", 0.3333, 0.6667, 0.4378], ["N", 0.3333, 0.1667, 0.4378], ["N", 0.5, 0.5, 0.4378], ["N", 0.6667, 0.8333, 0.4378], ["N", 0.5, 0.0, 0.4378], ["N", 0.6667, 0.3333, 0.4378], ["N", 0.8333, 0.6667, 0.4378], ["N", 0.8333, 0.1667, 0.4378], ["Ga", 0.0, 0.5, 0.3942], ["Ga", 0.1667, 0.8333, 0.3942], ["Ga", 0.0, 0.0, 0.3942], ["Ga", 0.1667, 0.3333, 0.3942], ["Ga", 0.3333, 0.6667, 0.3942], ["Ga", 0.3333, 0.1667, 0.3942], ["Ga", 0.5, 0.5, 0.3942], ["Ga", 0.6667, 0.8333, 0.3942], ["Ga", 0.5, 0.0, 0.3942], ["Ga", 0.6667, 0.3333, 0.3942], ["Ga", 0.8333, 0.6667, 0.3942], ["Ga", 0.8333, 0.1667, 0.3942], ["N", 0.1667, 0.6667, 0.3799], ["N", 0.3333, 1.0, 0.3799], ["N", 0.1667, 0.1667, 0.3799], ["N", 0.3333, 0.5, 0.3799], ["N", 0.5, 0.8333, 0.3799], ["N", 0.5, 0.3333, 0.3799], ["N", 0.6667, 0.6667, 0.3799], ["N", 0.8333, 1.0, 0.3799], ["N", 0.6667, 0.1667, 0.3799], ["N", 0.8333, 0.5, 0.3799], ["N", 0.0, 0.8333, 0.3799], ["N", 1.0, 0.3333, 0.3799], ["H", 0.3333, 1.0, 0.3571], ["H", 0.1667, 0.1667, 0.3571], ["H", 0.3333, 0.5, 0.3571], ["H", 0.5, 0.8333, 0.3571], ["H", 0.6667, 0.6667, 0.3571], ["H", 0.6667, 0.1667, 0.3571], ["H", 0.8333, 0.5, 0.3571], ["H", 0.0, 0.8333, 0.3571], ["H", 1.0, 0.3333, 0.3571], ["Ga", 0.9997, 0.4975, 0.0029], ["Ga", 0.1729, 0.8331, 0.9995], ["Ga", 0.004, 0.0031, 0.0013], ["Ga", 0.1694, 0.3346, 0.9994], ["Ga", 0.3392, 0.6659, 0.9997], ["Ga", 0.3378, 0.1628, 0.9973], ["Ga", 0.5006, 0.4964, 0.999], ["Ga", 0.6693, 0.8332, 0.0025], ["Ga", 0.5014, 0.0007, 0.0023], ["Ga", 0.672, 0.3403, 0.999], ["Ga", 0.8364, 0.6696, 0.0016], ["Ga", 0.8328, 0.1652, 0.0001], ["N", 0.1712, 0.6649, 0.0141], ["N", 0.3355, 0.9996, 0.0153], ["N", 0.1733, 0.1685, 0.0134], ["N", 0.3374, 0.4996, 0.0143], ["N", 0.5019, 0.8325, 0.015], ["N", 0.5021, 0.3324, 0.0136], ["N", 0.6664, 0.664, 0.0144], ["N", 0.8352, 0.0012, 0.0153], ["N", 0.6699, 0.1715, 0.0136], ["N", 0.836, 0.5037, 0.0153], ["N", 0.0058, 0.8359, 0.0141], ["N", 0.9984, 0.3295, 0.015], ["Ga", 0.168, 0.6672, 0.0578], ["Ga", 0.3332, 0.0006, 0.0581], ["Ga", 0.1687, 0.1676, 0.0572], ["Ga", 0.334, 0.4998, 0.0576], ["Ga", 0.4995, 0.8327, 0.0583], ["Ga", 0.4998, 0.3328, 0.0571], ["Ga", 0.6659, 0.6654, 0.058], ["Ga", 0.8339, 0.0007, 0.0584], ["Ga", 0.6676, 0.1682, 0.0577], ["Ga", 0.8331, 0.5001, 0.0584], ["Ga", 0.0014, 0.834, 0.0578], ["Ga", 0.9998, 0.3323, 0.0582], ["N", 0.0, 0.5, 0.0722], ["N", 0.1667, 0.8333, 0.0722], ["N", 0.0, 0.0, 0.0722], ["N", 0.1667, 0.3333, 0.0722], ["N", 0.3333, 0.6667, 0.0722], ["N", 0.3333, 0.1667, 0.0722], ["N", 0.5, 0.5, 0.0722], ["N", 0.6667, 0.8333, 0.0722], ["N", 0.5, 0.0, 0.0722], ["N", 0.6667, 0.3333, 0.0722], ["N", 0.8333, 0.6667, 0.0722], ["N", 0.8333, 0.1667, 0.0722], ["Ga", 0.0, 0.5, 0.1159], ["Ga", 0.1667, 0.8333, 0.1159], ["Ga", 0.0, 0.0, 0.1159], ["Ga", 0.1667, 0.3333, 0.1159], ["Ga", 0.3333, 0.6667, 0.1159], ["Ga", 0.3333, 0.1667, 0.1159], ["Ga", 0.5, 0.5, 0.1159], ["Ga", 0.6667, 0.8333, 0.1159], ["Ga", 0.5, 0.0, 0.1159], ["Ga", 0.6667, 0.3333, 0.1159], ["Ga", 0.8333, 0.6667, 0.1159], ["Ga", 0.8333, 0.1667, 0.1159], ["N", 0.1667, 0.6667, 0.1302], ["N", 0.3333, 1.0, 0.1302], ["N", 0.1667, 0.1667, 0.1302], ["N", 0.3333, 0.5, 0.1302], ["N", 0.5, 0.8333, 0.1302], ["N", 0.5, 0.3333, 0.1302], ["N", 0.6667, 0.6667, 0.1302], ["N", 0.8333, 1.0, 0.1302], ["N", 0.6667, 0.1667, 0.1302], ["N", 0.8333, 0.5, 0.1302], ["N", 0.0, 0.8333, 0.1302], ["N", 1.0, 0.3333, 0.1302], ["Ga", 0.1667, 0.6667, 0.1738], ["Ga", 0.3333, 1.0, 0.1738], ["Ga", 0.1667, 0.1667, 0.1738], ["Ga", 0.3333, 0.5, 0.1738], ["Ga", 0.5, 0.8333, 0.1738], ["Ga", 0.5, 0.3333, 0.1738], ["Ga", 0.6667, 0.6667, 0.1738], ["Ga", 0.8333, 1.0, 0.1738], ["Ga", 0.6667, 0.1667, 0.1738], ["Ga", 0.8333, 0.5, 0.1738], ["Ga", 0.0, 0.8333, 0.1738], ["Ga", 1.0, 0.3333, 0.1738], ["N", 0.0, 0.5, 0.1881], ["N", 0.1667, 0.8333, 0.1881], ["N", 0.0, 0.0, 0.1881], ["N", 0.1667, 0.3333, 0.1881], ["N", 0.3333, 0.6667, 0.1881], ["N", 0.3333, 0.1667, 0.1881], ["N", 0.5, 0.5, 0.1881], ["N", 0.6667, 0.8333, 0.1881], ["N", 0.5, 0.0, 0.1881], ["N", 0.6667, 0.3333, 0.1881], ["N", 0.8333, 0.6667, 0.1881], ["N", 0.8333, 0.1667, 0.1881], ["Ga", 0.0, 0.5, 0.2318], ["Ga", 0.1667, 0.8333, 0.2318], ["Ga", 0.0, 0.0, 0.2318], ["Ga", 0.1667, 0.3333, 0.2318], ["Ga", 0.3333, 0.6667, 0.2318], ["Ga", 0.3333, 0.1667, 0.2318], ["Ga", 0.5, 0.5, 0.2318], ["Ga", 0.6667, 0.8333, 0.2318], ["Ga", 0.5, 0.0, 0.2318], ["Ga", 0.6667, 0.3333, 0.2318], ["Ga", 0.8333, 0.6667, 0.2318], ["Ga", 0.8333, 0.1667, 0.2318], ["N", 0.1667, 0.6667, 0.246], ["N", 0.3333, 1.0, 0.246], ["N", 0.1667, 0.1667, 0.246], ["N", 0.3333, 0.5, 0.246], ["N", 0.5, 0.8333, 0.246], ["N", 0.5, 0.3333, 0.246], ["N", 0.6667, 0.6667, 0.246], ["N", 0.8333, 1.0, 0.246], ["N", 0.6667, 0.1667, 0.246], ["N", 0.8333, 0.5, 0.246], ["N", 0.0, 0.8333, 0.246], ["N", 1.0, 0.3333, 0.246], ["H", 0.3333, 1.0, 0.2688], ["H", 0.1667, 0.1667, 0.2688], ["H", 0.3333, 0.5, 0.2688], ["H", 0.5, 0.8333, 0.2688], ["H", 0.6667, 0.6667, 0.2688], ["H", 0.6667, 0.1667, 0.2688], ["H", 0.8333, 0.5, 0.2688], ["H", 0.0, 0.8333, 0.2688], ["H", 1.0, 0.3333, 0.2688], ["O", 0.4604, 0.8717, 0.9095], ["O", 0.1244, 0.4098, 0.8237], ["O", 0.7021, 0.488, 0.7741], ["Zr", 0.755, 0.8893, 0.7982], ["Hf", 0.7351, 0.7014, 0.8695], ["Zr", 0.4541, 0.5938, 0.8176], ["O", 0.343, 0.4191, 0.7879], ["O", 0.3976, 0.5154, 0.7285], ["Hf", 0.2937, 0.0557, 0.7581], ["N", 0.3511, 0.6887, 0.6697], ["N", 0.6127, 0.5596, 0.8355], ["O", 0.068, 0.63, 0.9136], ["Hf", 0.0529, 0.869, 0.8082], ["Hf", 0.1909, 0.2482, 0.8162], ["N", 0.6671, 0.7944, 0.9069], ["O", 0.9866, 0.6586, 0.7934], ["O", 0.6624, 0.3366, 0.6644], ["Hf", 0.6854, 0.3128, 0.7505], ["O", 0.0465, 0.4831, 0.7738], ["N", 0.3702, 0.1509, 0.9561], ["O", 0.8483, 0.2226, 0.8506], ["O", 0.7375, 0.0688, 0.8947], ["O", 0.8485, 0.979, 0.7617], ["N", 0.1065, 0.2171, 0.8612], ["Hf", 0.6951, 0.2296, 0.8766], ["O", 0.8429, 0.7678, 0.8029], ["O", 0.9908, 0.4979, 0.9616], ["Hf", 0.9969, 0.189, 0.9358], ["Hf", 0.8486, 0.8097, 0.6927], ["Hf", 0.1166, 0.6015, 0.8165], ["O", 0.9301, 0.6821, 0.7149], ["O", 0.9592, 0.4776, 0.6683], ["N", 0.2358, 0.6935, 0.7364], ["Zr", 0.8728, 0.5451, 0.9326], ["N", 0.1457, 0.3447, 0.9586], ["O", 0.9837, 0.0105, 0.9602], ["Hf", 0.1686, 0.4274, 0.87], ["Hf", 0.1734, 0.0104, 0.691], ["Hf", 0.9838, 0.3234, 0.6894], ["N", 0.7199, 0.8667, 0.8482], ["O", 0.3697, 0.2628, 0.8967], ["O", 0.0369, 0.3503, 0.9068], ["Hf", 0.6417, 0.9678, 0.934], ["Zr", 0.0154, 0.1236, 0.7417], ["Hf", 0.8024, 0.4959, 0.6916], ["N", 0.5155, 0.848, 0.7204], ["O", 0.5412, 0.155, 0.9097], ["O", 0.1276, 0.3537, 0.723], ["O", 0.8435, 0.6876, 0.9601], ["O", 0.6824, 0.6869, 0.7206], ["N", 0.3261, 0.1878, 0.67], ["O", 0.2071, 0.8409, 0.9596], ["O", 0.7715, 0.4058, 0.9003], ["Zr", 0.2971, 0.3466, 0.6938], ["Zr", 0.5033, 0.1842, 0.6916], ["O", 0.5121, 0.9878, 0.9615], ["O", 0.1603, 0.0771, 0.7902], ["Hf", 0.8524, 0.8448, 0.9337], ["O", 0.2303, 0.181, 0.7281], ["O", 0.5481, 0.0367, 0.8494], ["O", 0.4146, 0.7032, 0.8482], ["O", 0.8797, 0.1435, 0.7156], ["Zr", 0.5117, 0.3074, 0.932], ["Zr", 0.7841, 0.538, 0.8164], ["O", 0.9977, 0.9555, 0.6635], ["Hf", 0.5508, 0.8716, 0.8686], ["Zr", 0.4922, 0.6182, 0.9269], ["Zr", 0.6764, 0.0209, 0.6955], ["Hf", 0.5777, 0.5355, 0.748], ["O", 0.5917, 0.9375, 0.7941], ["O", 0.9168, 0.0901, 0.816], ["O", 0.635, 0.1557, 0.7218], ["O", 0.4911, 0.2002, 0.7751], ["O", 0.3767, 0.9428, 0.781], ["O", 0.8123, 0.6504, 0.6644], ["Hf", 0.1601, 0.5202, 0.9368], ["Zr", 0.073, 0.747, 0.8756], ["O", 0.3206, 0.1864, 0.8395], ["O", 0.6751, 0.832, 0.9607], ["O", 0.9721, 0.0313, 0.9051], ["O", 0.0023, 0.9556, 0.7186], ["O", 0.734, 0.2188, 0.7868], ["Hf", 0.0403, 0.6551, 0.7485], ["O", 0.6223, 0.3104, 0.8437], ["N", 0.6911, 0.8467, 0.6722], ["O", 0.0747, 0.2657, 0.7775], ["O", 0.5704, 0.6948, 0.7787], ["O", 0.3076, 0.643, 0.7921], ["O", 0.1236, 0.8611, 0.7622], ["O", 0.874, 0.4253, 0.7266], ["O", 0.1185, 0.5826, 0.8614], ["Hf", 0.4826, 0.37, 0.8598], ["O", 0.8243, 0.1759, 0.6644], ["O", 0.309, 0.5378, 0.9039], ["N", 0.1406, 0.3211, 0.6668], ["O", 0.5022, 0.4862, 0.9565], ["O", 0.8169, 0.1378, 0.957], ["Hf", 0.9208, 0.2818, 0.8069], ["O", 0.891, 0.7281, 0.9047], ["Zr", 0.5084, 0.6848, 0.6924], ["Hf", 0.1847, 0.0876, 0.8751], ["Hf", 0.3298, 0.8276, 0.6965], ["O", 0.3494, 0.6463, 0.9578], ["O", 0.5762, 0.5236, 0.8956], ["Hf", 0.4307, 0.8066, 0.7631], ["O", 0.3402, 0.428, 0.8469], ["O", 0.6948, 0.385, 0.9584], ["O", 0.88, 0.6453, 0.8536], ["O", 0.1848, 0.8516, 0.6685], ["O", 0.9035, 0.4454, 0.8226], ["O", 0.1676, 0.7989, 0.8323], ["O", 0.4654, 0.4981, 0.6686], ["Hf", 0.5436, 0.0856, 0.8054], ["Hf", 0.3511, 0.9743, 0.9331], ["N", 0.5131, 0.0166, 0.6701], ["Hf", 0.8931, 0.0642, 0.8623], ["Hf", 0.2137, 0.4686, 0.76], ["N", 0.3319, 0.0105, 0.7162], ["N", 0.0313, 0.9322, 0.8515], ["O", 0.2176, 0.935, 0.897], ["N", 0.5964, 0.3884, 0.7196]]}, "definitions": "The barrier for holes is the channel's valence edge less the insulator's, and that for electrons is the insulator's conduction edge less the channel's. By our own rule, the glass's valence edge passes over one filled level for every 20 anions, which in oxides usually puts it 0.2 to 0.7 eV under the highest, and with nitrogen can put it further. Its conduction edge passes over up to as many empty levels that are spread over fewer than ten atoms.", "run_times": ["r²SCAN and HSE06 on the channel's crystal (4 atoms): 11 s on 16 vCPUs (Intel Xeon).", "melt, quench and vibrations of the glass with PET-MAD, 6 runs (104 atoms): 1,671 to 1,793 s each on 4 vCPUs (AMD EPYC).", "r²SCAN relaxation of the glass in the DFT code, 6 runs (104 atoms): 135 to 798 s each on 16 vCPUs (AMD EPYC, Intel Xeon).", "levels of the glass in the DFT code, once with HSE06 and twice with dielectric-dependent PBE0, 6 runs (104 atoms): 417 to 1,026 s each on 16 vCPUs (AMD EPYC, Intel Xeon).", "melt and quench of the insulator on the channel with PET-MAD, 10 runs (289 atoms): 794 to 3,330 s each on 16 vCPUs (AMD EPYC, Intel Xeon).", "r²SCAN relaxation of the stack in the DFT code, 10 runs (379 atoms): 607 to 1,836 s each on 16 vCPUs (AMD EPYC, Intel Xeon)."]}